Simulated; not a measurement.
{"formula": "TlNdSe2", "space_group": "R-3m", "property": "quasiparticle band gap", "method": {"name": "G₀W₀ from r²SCAN, without phonons or spin–orbit coupling, but for the values that name the coupling", "program": "our DFT code", "known_error": "In our tests on nine simple compounds of Tl, Pb or Bi, G₀W₀ from r²SCAN was 0.3 eV too wide on average with spin–orbit coupling."}, "notes": ["The 4f electrons of Nd are held in the core, so this is the gap between the other bands, and any 4f level inside it is missed. There is no harder PAW file with that core, so every run has the usual one for Nd.", "Spin–orbit coupling on Tl can narrow the gap by tenths of an eV or more where its p or d states form a band edge, above all a degenerate one.", "Our DFT code gives the quasiparticle levels, and our own scripts extrapolate them in plane waves and k-points and interpolate them onto a denser mesh of k-points.", "Coordinates of k are in the reciprocal axes of the conventional cell.", "The remaining notes are on the crystal's structure and ground state.", "Nd is calculated as trivalent, with its 4f electrons held in the core, so their moment and levels are left out. Its PAW file is pslibrary's, regenerated with an added f projector that was set by agreement with VASP.", "The ground state's values with spin–orbit coupling are our DFT code's without it, plus the changes that VASP finds in r²SCAN, since our DFT code can't add it with our PAW files that hold 4f electrons in the core."], "structure": {"cell": {"a": 4.277, "c": 23}, "sites": [["Tl", "3a", 0, 0, 0], ["Nd", "3b", 0, 0, 0.5], ["Se", "6c", 0, 0, 0.2379]], "relaxed_in": "r²SCAN+rVV10", "starting_structure": "a calculated one from the Materials Project"}, "values": {"band_gap_eV": 2.25, "gap_type": "indirect", "valence_top_at": "zone-boundary point k = (0, 0, 1.5)", "conduction_bottom_at": "zone-boundary point k = (0, 0.5, 1)", "least_direct_gap_eV": 3.02, "least_direct_gap_at": "zone-boundary point k = (0, 0, 1.5)", "numerical_error_eV": 0.08, "quasiparticle_weight_at_valence_top": 0.78, "quasiparticle_weight_at_conduction_bottom": 0.79, "gap_between_the_same_states_in_r²SCAN_eV": 1.37, "gap_between_the_same_states_with_bare_exchange_eV": 6.7, "band_gap_with_spin_orbit_eV": 2.21, "least_direct_gap_with_spin_orbit_eV": 2.86}, "ground_state": {"method": "r²SCAN+rVV10", "program": "our DFT code", "energy_above_hull_meV_per_atom": 0, "band_gap_eV": 1.34, "band_gap_with_spin_orbit_eV": 1.3, "magnetic_order_without_4f_moments": "none"}, "notes_on_the_results": {"notes": ["G₀W₀ starts from r²SCAN without rVV10, whose gap on this structure is 1.37 eV.", "On 128 k-points, with the screening and the empty bands cut off at 100 eV, G₀W₀'s gap is an unconverged 1.98 eV. Extrapolating the mesh, from 32 and 128 points, changes that by +0.02 eV. Extrapolating the basis, by runs with harder PAW files and cutoffs of up to 400 eV on a coarser mesh, and by a remainder that is fitted to higher cutoffs in small cells, changes it by +0.25 eV. The numerical error is about ±0.08 eV, mostly from carrying the basis's effect from the coarser mesh to the edge states.", "G₀W₀ was first run on another pair of k-meshes, to place the band edges. The final two were chosen to include the k-points of those edges and of the ground state's least direct gap, where symmetry fixes them. The times include the first pair.", "The gap with spin–orbit coupling is G₀W₀'s, less the 0.04 eV that the coupling takes from the gap in VASP's r²SCAN on this structure. That is only an estimate. The least direct gap with it is estimated in the same way. The coupling can't be added in our DFT code, since our PAW files with 4f electrons in the core are only scalar-relativistic."]}, "run_times": {"this_property": ["Our DFT code, G₀W₀@r²SCAN quasiparticle energies with their ground state, 5 runs (4 atoms): from 4 s (4 k-points, 304 bands, 100 eV screening cutoff) to 24 s (4 k-points, 1,188 bands, 260 eV screening cutoff) on 4 vCPUs, summing to 78 s.", "Our DFT code, G₀W₀@r²SCAN quasiparticle energies with their ground state (4 atoms, 4 k-points, 2,239 bands, 400 eV screening cutoff): 10 s on 16 vCPUs (AMD EPYC).", "Our DFT code, r²SCAN+rVV10 single point with band energies (4 atoms, 81 k-points, bands at 22 k-points): 9 s on 4 vCPUs (Intel Xeon).", "Our DFT code, G₀W₀@r²SCAN quasiparticle energies with their ground state, 2 runs (4 atoms, 304 bands, 100 eV screening cutoff): 16 s (32 k-points) and 45 s (128 k-points) on 4 vCPUs (Intel Xeon).", "Our DFT code, r²SCAN+rVV10 single point with band energies (4 atoms, 81 k-points, bands at 8 k-points): 3 s on 16 vCPUs (Intel Xeon).", "Together these used 13 vCPU-minutes."]}}